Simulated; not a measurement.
{"material": "amorphous Be₀.₉Ge₀.₁O₁.₁ on 4H-SiC", "family": "amorphous insulators on GaN and silicon carbide", "design": {"channel": "4H-SiC", "host": "Be", "guest": "Ge", "share": 0.1, "nitrogen": 0}, "what": "one periodic stack of amorphous Be₀.₉Ge₀.₁O₁.₁ and 4H-SiC(0001), with two interfaces", "formula": "Be58C120Ge6H24O82Si120", "method": "Quenched from the melt with the learned potential PET-MAD, and partly relaxed in r²SCAN with the channel's inner planes held. The barriers use this stack's line-up, HSE06 edges for the channel, and dielectric-dependent PBE0 edges for the vibrating glass. The channel is two mirrored halves, whose backs are capped with hydrogen and face each other across a gap.", "check_against_measurements": {"summary": "Barriers for holes were compared with 18 photoemission values from three groups, mostly of simple oxides on GaN. A change of insulator within one group's values was 0.63 eV off, against 1.03 eV for predicting no change, but among the metal oxides alone it was hardly better than predicting no change. Barriers for electrons failed the same check (1.6 eV off, no better than no change), and oxynitrides, the interface's own dipole and the other properties are unchecked.", "properties": {"barrier for holes": {"bar": "missed, with an error in a change of 0.63 eV, where 0.5 was allowed and predicting no change gives 1.03", "least_change_taken_as_resolved": "0.65 eV"}}, "failed": {"barrier for electrons": "an error in a change of 1.63 eV, against a bar of 0.50 and 1.60 for predicting no change"}}, "known_limit": "Against 12 measured cases on GaN and SiC, ten of this method's conduction edges were within about 0.8 eV, as often high as low. MgO's was about 3 eV too low, and that of an oxide of Al and Ti 1.5 eV too high. So a change in the barrier for electrons between insulators was no better than predicting none.", "caveats": ["By our own rule, a cell is partly crystallised if its cations' strongest Bragg peak is over half a perfect crystal's. Glassy ones have 0.15 to 0.4 of it, and some lie between.", "The hybrid's gaps of these glasses can miss those of real films by about 2 eV either way. Silica's is 9.9 eV against a measured 8.9 (Afanas'ev and Stesmans, 2000), and MgO's barriers on GaN are 2.3 eV for holes and 0.1 for electrons, against a measured 1.2 and 2.8 (Supardan and colleagues, 2019)."], "quench_ps": 14.1, "partly_crystallised": false, "strongest_bragg_peak_of_the_cations": 0.247, "barriers_ev": {"electrons": 0.943, "holes": 3.316}, "r2scan_gap_at_one_k_point_ev": 0.296, "largest_force_left_ev_angstrom": 0.808, "structure_from_learned_potential": {"lattice_angstrom": [[9.228, 5.328, 0.0], [-9.228, 5.328, 0.0], [0.0, 0.0, 43.836]], "sites_fractional": [["Si", 0.0082, 0.5145, 0.623], ["Si", 0.1761, 0.8446, 0.6232], ["Si", 0.0035, 0.0113, 0.6255], ["Si", 0.1617, 0.3388, 0.627], ["Si", 0.3346, 0.676, 0.6275], ["Si", 0.338, 0.1735, 0.6248], ["Si", 0.5085, 0.5057, 0.6256], ["Si", 0.6688, 0.8413, 0.6265], ["Si", 0.5045, 0.0085, 0.6239], ["Si", 0.6724, 0.3396, 0.6266], ["Si", 0.8426, 0.6842, 0.6271], ["Si", 0.8367, 0.1788, 0.6242], ["C", 0.1727, 0.6772, 0.6091], ["C", 0.3393, 0.0095, 0.6092], ["C", 0.1704, 0.1765, 0.6118], ["C", 0.3357, 0.5051, 0.614], ["C", 0.5021, 0.8392, 0.6114], ["C", 0.5053, 0.3385, 0.611], ["C", 0.6717, 0.6752, 0.6115], ["C", 0.8361, 0.0086, 0.6114], ["C", 0.6699, 0.1741, 0.6098], ["C", 0.836, 0.5106, 0.6123], ["C", 0.0073, 0.8457, 0.6109], ["C", 0.0029, 0.3428, 0.6096], ["Si", 0.168, 0.6684, 0.5672], ["Si", 0.3343, 0.0014, 0.5671], ["Si", 0.1672, 0.1685, 0.5682], ["Si", 0.3333, 0.5008, 0.5691], ["Si", 0.5, 0.8338, 0.5683], ["Si", 0.5011, 0.3339, 0.568], ["Si", 0.6676, 0.6681, 0.5684], ["Si", 0.8334, 0.0011, 0.5681], ["Si", 0.667, 0.168, 0.5675], ["Si", 0.8331, 0.5018, 0.5685], ["Si", 0.0008, 0.8352, 0.5679], ["Si", 0.0006, 0.3346, 0.5674], ["C", 0.1667, 0.5, 0.5535], ["C", 0.3333, 0.8333, 0.5535], ["C", 0.1667, 1.0, 0.5535], ["C", 0.3333, 0.3333, 0.5535], ["C", 0.5, 0.6667, 0.5535], ["C", 0.5, 0.1667, 0.5535], ["C", 0.6667, 0.5, 0.5535], ["C", 0.8333, 0.8333, 0.5535], ["C", 0.6667, 1.0, 0.5535], ["C", 0.8333, 0.3333, 0.5535], ["C", 0.0, 0.6667, 0.5535], ["C", 0.0, 0.1667, 0.5535], ["Si", 0.1667, 0.5, 0.5103], ["Si", 0.3333, 0.8333, 0.5103], ["Si", 0.1667, 1.0, 0.5103], ["Si", 0.3333, 0.3333, 0.5103], ["Si", 0.5, 0.6667, 0.5103], ["Si", 0.5, 0.1667, 0.5103], ["Si", 0.6667, 0.5, 0.5103], ["Si", 0.8333, 0.8333, 0.5103], ["Si", 0.6667, 1.0, 0.5103], ["Si", 0.8333, 0.3333, 0.5103], ["Si", 0.0, 0.6667, 0.5103], ["Si", 0.0, 0.1667, 0.5103], ["C", 0.1667, 0.6667, 0.4959], ["C", 0.3333, 0.0, 0.4959], ["C", 0.1667, 0.1667, 0.4959], ["C", 0.3333, 0.5, 0.4959], ["C", 0.5, 0.8333, 0.4959], ["C", 0.5, 0.3333, 0.4959], ["C", 0.6667, 0.6667, 0.4959], ["C", 0.8333, 0.0, 0.4959], ["C", 0.6667, 0.1667, 0.4959], ["C", 0.8333, 0.5, 0.4959], ["C", 0.0, 0.8333, 0.4959], ["C", 0.0, 0.3333, 0.4959], ["Si", 0.1667, 0.6667, 0.4528], ["Si", 0.3333, 0.0, 0.4528], ["Si", 0.1667, 0.1667, 0.4528], ["Si", 0.3333, 0.5, 0.4528], ["Si", 0.5, 0.8333, 0.4528], ["Si", 0.5, 0.3333, 0.4528], ["Si", 0.6667, 0.6667, 0.4528], ["Si", 0.8333, 0.0, 0.4528], ["Si", 0.6667, 0.1667, 0.4528], ["Si", 0.8333, 0.5, 0.4528], ["Si", 0.0, 0.8333, 0.4528], ["Si", 0.0, 0.3333, 0.4528], ["C", 1.0, 0.5, 0.4386], ["C", 0.1667, 0.8333, 0.4386], ["C", 0.0, 0.0, 0.4386], ["C", 0.1667, 0.3333, 0.4386], ["C", 0.3333, 0.6667, 0.4386], ["C", 0.3333, 0.1667, 0.4386], ["C", 0.5, 0.5, 0.4386], ["C", 0.6667, 0.8333, 0.4386], ["C", 0.5, 1.0, 0.4386], ["C", 0.6667, 0.3333, 0.4386], ["C", 0.8333, 0.6667, 0.4386], ["C", 0.8333, 0.1667, 0.4386], ["Si", 1.0, 0.5, 0.3954], ["Si", 0.1667, 0.8333, 0.3954], ["Si", 0.0, 0.0, 0.3954], ["Si", 0.1667, 0.3333, 0.3954], ["Si", 0.3333, 0.6667, 0.3954], ["Si", 0.3333, 0.1667, 0.3954], ["Si", 0.5, 0.5, 0.3954], ["Si", 0.6667, 0.8333, 0.3954], ["Si", 0.5, 1.0, 0.3954], ["Si", 0.6667, 0.3333, 0.3954], ["Si", 0.8333, 0.6667, 0.3954], ["Si", 0.8333, 0.1667, 0.3954], ["C", 0.1667, 0.6667, 0.381], ["C", 0.3333, 0.0, 0.381], ["C", 0.1667, 0.1667, 0.381], ["C", 0.3333, 0.5, 0.381], ["C", 0.5, 0.8333, 0.381], ["C", 0.5, 0.3333, 0.381], ["C", 0.6667, 0.6667, 0.381], ["C", 0.8333, 0.0, 0.381], ["C", 0.6667, 0.1667, 0.381], ["C", 0.8333, 0.5, 0.381], ["C", 0.0, 0.8333, 0.381], ["C", 0.0, 0.3333, 0.381], ["H", 0.1667, 0.6667, 0.3566], ["H", 0.3333, 0.0, 0.3566], ["H", 0.1667, 0.1667, 0.3566], ["H", 0.3333, 0.5, 0.3566], ["H", 0.5, 0.8333, 0.3566], ["H", 0.5, 0.3333, 0.3566], ["H", 0.6667, 0.6667, 0.3566], ["H", 0.8333, 0.0, 0.3566], ["H", 0.6667, 0.1667, 0.3566], ["H", 0.8333, 0.5, 0.3566], ["H", 0.0, 0.8333, 0.3566], ["H", 0.0, 0.3333, 0.3566], ["Si", 0.9948, 0.4933, 0.0001], ["Si", 0.1635, 0.8263, 0.998], ["Si", 0.9939, 0.9987, 0.9996], ["Si", 0.1656, 0.333, 0.9988], ["Si", 0.3282, 0.662, 0.9998], ["Si", 0.3277, 0.166, 0.9991], ["Si", 0.4988, 0.4993, 0.001], ["Si", 0.6667, 0.8307, 0.0007], ["Si", 0.493, 0.9973, 0.0001], ["Si", 0.6641, 0.3256, 0.9983], ["Si", 0.8295, 0.66, 0.0003], ["Si", 0.8227, 0.1546, 0.999], ["C", 0.1638, 0.6631, 0.0146], ["C", 0.3266, 0.9964, 0.0138], ["C", 0.1622, 0.1655, 0.0143], ["C", 0.3312, 0.4977, 0.0148], ["C", 0.4968, 0.8302, 0.0135], ["C", 0.499, 0.3313, 0.0134], ["C", 0.665, 0.6642, 0.0156], ["C", 0.8288, 0.9958, 0.0157], ["C", 0.6621, 0.1618, 0.0149], ["C", 0.8282, 0.4942, 0.0146], ["C", 0.9984, 0.8303, 0.0129], ["C", 0.9945, 0.3246, 0.0134], ["Si", 0.1663, 0.6665, 0.0571], ["Si", 0.3318, 0.9992, 0.0568], ["Si", 0.1657, 0.1667, 0.057], ["Si", 0.3327, 0.4995, 0.0574], ["Si", 0.4996, 0.8329, 0.0569], ["Si", 0.5003, 0.333, 0.0568], ["Si", 0.6666, 0.6664, 0.0578], ["Si", 0.8327, 0.9997, 0.0577], ["Si", 0.6663, 0.1662, 0.0573], ["Si", 0.832, 0.4986, 0.0572], ["Si", 0.0002, 0.833, 0.0566], ["Si", 0.9989, 0.3311, 0.0566], ["C", 0.1667, 0.5, 0.0717], ["C", 0.3333, 0.8333, 0.0717], ["C", 0.1667, 1.0, 0.0717], ["C", 0.3333, 0.3333, 0.0717], ["C", 0.5, 0.6667, 0.0717], ["C", 0.5, 0.1667, 0.0717], ["C", 0.6667, 0.5, 0.0717], ["C", 0.8333, 0.8333, 0.0717], ["C", 0.6667, 1.0, 0.0717], ["C", 0.8333, 0.3333, 0.0717], ["C", 0.0, 0.6667, 0.0717], ["C", 0.0, 0.1667, 0.0717], ["Si", 0.1667, 0.5, 0.1149], ["Si", 0.3333, 0.8333, 0.1149], ["Si", 0.1667, 1.0, 0.1149], ["Si", 0.3333, 0.3333, 0.1149], ["Si", 0.5, 0.6667, 0.1149], ["Si", 0.5, 0.1667, 0.1149], ["Si", 0.6667, 0.5, 0.1149], ["Si", 0.8333, 0.8333, 0.1149], ["Si", 0.6667, 1.0, 0.1149], ["Si", 0.8333, 0.3333, 0.1149], ["Si", 0.0, 0.6667, 0.1149], ["Si", 0.0, 0.1667, 0.1149], ["C", 0.1667, 0.6667, 0.1293], ["C", 0.3333, 0.0, 0.1293], ["C", 0.1667, 0.1667, 0.1293], ["C", 0.3333, 0.5, 0.1293], ["C", 0.5, 0.8333, 0.1293], ["C", 0.5, 0.3333, 0.1293], ["C", 0.6667, 0.6667, 0.1293], ["C", 0.8333, 0.0, 0.1293], ["C", 0.6667, 0.1667, 0.1293], ["C", 0.8333, 0.5, 0.1293], ["C", 0.0, 0.8333, 0.1293], ["C", 0.0, 0.3333, 0.1293], ["Si", 0.1667, 0.6667, 0.1723], ["Si", 0.3333, 0.0, 0.1723], ["Si", 0.1667, 0.1667, 0.1723], ["Si", 0.3333, 0.5, 0.1723], ["Si", 0.5, 0.8333, 0.1723], ["Si", 0.5, 0.3333, 0.1723], ["Si", 0.6667, 0.6667, 0.1723], ["Si", 0.8333, 0.0, 0.1723], ["Si", 0.6667, 0.1667, 0.1723], ["Si", 0.8333, 0.5, 0.1723], ["Si", 0.0, 0.8333, 0.1723], ["Si", 0.0, 0.3333, 0.1723], ["C", 1.0, 0.5, 0.1866], ["C", 0.1667, 0.8333, 0.1866], ["C", 0.0, 0.0, 0.1866], ["C", 0.1667, 0.3333, 0.1866], ["C", 0.3333, 0.6667, 0.1866], ["C", 0.3333, 0.1667, 0.1866], ["C", 0.5, 0.5, 0.1866], ["C", 0.6667, 0.8333, 0.1866], ["C", 0.5, 1.0, 0.1866], ["C", 0.6667, 0.3333, 0.1866], ["C", 0.8333, 0.6667, 0.1866], ["C", 0.8333, 0.1667, 0.1866], ["Si", 1.0, 0.5, 0.2297], ["Si", 0.1667, 0.8333, 0.2297], ["Si", 0.0, 0.0, 0.2297], ["Si", 0.1667, 0.3333, 0.2297], ["Si", 0.3333, 0.6667, 0.2297], ["Si", 0.3333, 0.1667, 0.2297], ["Si", 0.5, 0.5, 0.2297], ["Si", 0.6667, 0.8333, 0.2297], ["Si", 0.5, 1.0, 0.2297], ["Si", 0.6667, 0.3333, 0.2297], ["Si", 0.8333, 0.6667, 0.2297], ["Si", 0.8333, 0.1667, 0.2297], ["C", 0.1667, 0.6667, 0.2441], ["C", 0.3333, 0.0, 0.2441], ["C", 0.1667, 0.1667, 0.2441], ["C", 0.3333, 0.5, 0.2441], ["C", 0.5, 0.8333, 0.2441], ["C", 0.5, 0.3333, 0.2441], ["C", 0.6667, 0.6667, 0.2441], ["C", 0.8333, 0.0, 0.2441], ["C", 0.6667, 0.1667, 0.2441], ["C", 0.8333, 0.5, 0.2441], ["C", 0.0, 0.8333, 0.2441], ["C", 0.0, 0.3333, 0.2441], ["H", 0.1667, 0.6667, 0.2685], ["H", 0.3333, 0.0, 0.2685], ["H", 0.1667, 0.1667, 0.2685], ["H", 0.3333, 0.5, 0.2685], ["H", 0.5, 0.8333, 0.2685], ["H", 0.5, 0.3333, 0.2685], ["H", 0.6667, 0.6667, 0.2685], ["H", 0.8333, 0.0, 0.2685], ["H", 0.6667, 0.1667, 0.2685], ["H", 0.8333, 0.5, 0.2685], ["H", 0.0, 0.8333, 0.2685], ["H", 0.0, 0.3333, 0.2685], ["O", 0.2513, 0.0059, 0.9182], ["O", 0.066, 0.5716, 0.8101], ["O", 0.2733, 0.8328, 0.8138], ["O", 0.6887, 0.182, 0.7099], ["O", 0.4851, 0.6499, 0.7592], ["O", 0.6695, 0.8494, 0.6629], ["Be", 0.5048, 0.4743, 0.8306], ["Be", 0.99, 0.371, 0.6745], ["Be", 0.1916, 0.1669, 0.7867], ["O", 0.687, 0.8245, 0.9634], ["O", 0.4094, 0.4935, 0.8551], ["O", 0.2132, 0.4329, 0.733], ["O", 0.2209, 0.6453, 0.7634], ["Be", 0.9915, 0.4255, 0.8286], ["O", 0.8207, 0.4672, 0.9188], ["Be", 0.3381, 0.5144, 0.9489], ["O", 0.1686, 0.81, 0.9607], ["Be", 0.1011, 0.2852, 0.9309], ["O", 0.6596, 0.2939, 0.9618], ["Be", 0.4253, 0.1691, 0.7985], ["O", 0.0468, 0.0389, 0.7653], ["O", 0.8243, 0.8925, 0.8109], ["Be", 0.5864, 0.1124, 0.8799], ["O", 0.3244, 0.0314, 0.7085], ["O", 0.116, 0.6072, 0.9179], ["Be", 0.7973, 0.5827, 0.7495], ["O", 0.4924, 0.0073, 0.9634], ["O", 0.9999, 0.4404, 0.8636], ["Be", 0.0692, 0.1734, 0.6845], ["O", 0.3625, 0.6357, 0.8101], ["Be", 0.0364, 0.354, 0.7337], ["O", 0.186, 0.1858, 0.7097], ["O", 0.6084, 0.2519, 0.8637], ["O", 0.9727, 0.7668, 0.913], ["Be", 0.9629, 0.4609, 0.9308], ["O", 0.2954, 0.6478, 0.8687], ["Be", 0.6509, 0.8037, 0.695], ["O", 0.6053, 0.6243, 0.8149], ["Be", 0.9575, 0.8679, 0.6805], ["O", 0.7849, 0.1137, 0.9623], ["Be", 0.1594, 0.8873, 0.7167], ["O", 0.0331, 0.5269, 0.6597], ["Be", 0.8434, 0.6215, 0.9269], ["Be", 0.7812, 0.3558, 0.7043], ["Be", 0.7393, 0.7558, 0.8301], ["O", 0.804, 0.648, 0.9636], ["Be", 0.4824, 0.3235, 0.7509], ["O", 0.3371, 0.1529, 0.6618], ["O", 0.5054, 0.5271, 0.9636], ["Be", 0.6702, 0.6704, 0.9535], ["Be", 0.0351, 0.5271, 0.7737], ["Be", 0.1546, 0.7269, 0.7465], ["O", 0.3676, 0.8365, 0.9161], ["Be", 0.2536, 0.7207, 0.9383], ["O", 0.0702, 0.9769, 0.8725], ["O", 0.8023, 0.7555, 0.8633], ["O", 0.5077, 0.0317, 0.6615], ["Be", 0.2573, 0.3172, 0.7345], ["O", 0.9656, 0.6049, 0.7525], ["Be", 0.4122, 0.5811, 0.8855], ["Be", 0.315, 0.5767, 0.7503], ["Be", 0.6128, 0.251, 0.8292], ["O", 0.5243, 0.4935, 0.6622], ["O", 0.675, 0.6368, 0.9183], ["Be", 0.8581, 0.2649, 0.7874], ["O", 0.6271, 0.6586, 0.7099], ["O", 0.3161, 0.6844, 0.6638], ["Be", 0.2051, 0.9137, 0.7924], ["O", 0.3309, 0.1722, 0.865], ["Be", 0.0137, 0.1986, 0.833], ["Be", 0.0889, 0.7271, 0.8233], ["Be", 0.6513, 0.4044, 0.792], ["O", 0.6413, 0.4583, 0.7612], ["Be", 0.053, 0.0502, 0.7292], ["Be", 0.8274, 0.9797, 0.948], ["Be", 0.6597, 0.3429, 0.9252], ["Ge", 0.8806, 0.2459, 0.8839], ["O", 0.9881, 0.4877, 0.9648], ["O", 0.9309, 0.2691, 0.8187], ["Be", 0.2236, 0.0506, 0.8857], ["O", 0.131, 0.7165, 0.7095], ["O", 0.1121, 0.3155, 0.6642], ["Be", 0.0137, 0.0712, 0.891], ["Ge", 0.6104, 0.4956, 0.6963], ["Be", 0.4222, 0.9527, 0.8315], ["Be", 0.6137, 0.1576, 0.7815], ["Be", 0.6633, 0.1665, 0.6737], ["Be", 0.3625, 0.0376, 0.743], ["O", 0.3187, 0.2826, 0.7633], ["Be", 0.226, 0.1363, 0.8367], ["O", 0.2043, 0.8548, 0.6604], ["O", 0.8347, 0.9592, 0.9109], ["O", 0.9525, 0.4097, 0.7079], ["O", 0.3195, 0.1787, 0.9633], ["O", 0.5206, 0.341, 0.8156], ["Be", 0.2538, 0.6826, 0.7991], ["O", 0.0351, 0.8113, 0.8007], ["Be", 0.4361, 0.8247, 0.8854], ["O", 0.024, 0.9053, 0.7125], ["O", 0.4684, 0.3358, 0.7134], ["O", 0.4838, 0.9586, 0.8635], ["O", 0.7298, 0.3182, 0.7994], ["Be", 0.6401, 0.7194, 0.7439], ["Ge", 0.9227, 0.8696, 0.7828], ["O", 0.7962, 0.7362, 0.7572], ["Be", 0.1828, 0.696, 0.6755], ["O", 0.3211, 0.6492, 0.9623], ["Ge", 0.7186, 0.7895, 0.8943], ["Be", 0.5084, 0.4769, 0.9211], ["O", 0.0661, 0.7267, 0.8594], ["Ge", 0.7633, 0.0873, 0.7303], ["O", 0.8648, 0.7212, 0.6634], ["O", 0.5445, 0.7542, 0.8852], ["Ge", 0.1173, 0.6133, 0.8788], ["O", 0.8331, 0.2066, 0.6611], ["O", 0.5147, 0.0935, 0.8124], ["O", 0.1314, 0.1709, 0.9167], ["O", 0.004, 0.0204, 0.6635], ["Be", 0.3446, 0.5809, 0.8417], ["O", 0.5271, 0.3512, 0.9104], ["Be", 0.9811, 0.8072, 0.8771], ["Be", 0.645, 0.1353, 0.9493], ["O", 0.9839, 0.1674, 0.8678], ["O", 0.9739, 0.0047, 0.9636], ["Be", 0.35, 0.0086, 0.6734], ["O", 0.7301, 0.118, 0.7684], ["O", 0.68, 0.8995, 0.7244], ["O", 0.7755, 0.5042, 0.7105], ["O", 0.3765, 0.5018, 0.9157], ["O", 0.4814, 0.1664, 0.7621], ["Be", 0.9763, 0.5709, 0.717], ["Be", 0.2299, 0.1294, 0.9349], ["Be", 0.4228, 0.9931, 0.9283], ["O", 0.2625, 0.075, 0.8045], ["O", 0.1463, 0.203, 0.8191], ["O", 0.9515, 0.1609, 0.72], ["O", 0.5813, 0.1257, 0.9156], ["Be", 0.1162, 0.856, 0.9305], ["O", 0.1908, 0.3625, 0.9617], ["O", 0.9766, 0.3676, 0.7648], ["Be", 0.3312, 0.1883, 0.6973], ["Be", 0.4852, 0.2696, 0.8792], ["Be", 0.496, 0.6454, 0.7939], ["O", 0.6757, 0.3238, 0.6643], ["O", 0.2261, 0.8967, 0.7551], ["O", 0.9859, 0.3227, 0.919]]}, "structure_after_r2scan": {"lattice_angstrom": [[9.228, 5.328, 0.0], [-9.228, 5.328, 0.0], [0.0, 0.0, 43.836]], "sites_fractional": [["Si", 0.0061, 0.5113, 0.6234], ["Si", 0.1742, 0.8415, 0.6234], ["Si", 0.0025, 0.008, 0.6247], ["Si", 0.1613, 0.3367, 0.6262], ["Si", 0.3335, 0.6735, 0.6277], ["Si", 0.336, 0.1708, 0.625], ["Si", 0.5062, 0.5028, 0.6257], ["Si", 0.6676, 0.8382, 0.6269], ["Si", 0.5033, 0.0064, 0.6243], ["Si", 0.6684, 0.3376, 0.6263], ["Si", 0.8409, 0.6807, 0.627], ["Si", 0.8351, 0.1773, 0.6245], ["C", 0.1707, 0.6742, 0.6094], ["C", 0.3377, 0.007, 0.6096], ["C", 0.1695, 0.174, 0.6115], ["C", 0.3348, 0.5036, 0.6139], ["C", 0.5012, 0.8373, 0.6119], ["C", 0.5022, 0.336, 0.6109], ["C", 0.6699, 0.6723, 0.6117], ["C", 0.8346, 0.0066, 0.6119], ["C", 0.6682, 0.1721, 0.6101], ["C", 0.8346, 0.5077, 0.6125], ["C", 0.0058, 0.8425, 0.6108], ["C", 0.0015, 0.3408, 0.6097], ["Si", 0.1678, 0.6681, 0.5673], ["Si", 0.3343, 0.0012, 0.5672], ["Si", 0.1674, 0.1683, 0.568], ["Si", 0.3334, 0.5007, 0.569], ["Si", 0.5, 0.8337, 0.5684], ["Si", 0.5006, 0.3334, 0.5679], ["Si", 0.6674, 0.6677, 0.5685], ["Si", 0.8332, 0.001, 0.5683], ["Si", 0.6668, 0.1676, 0.5675], ["Si", 0.833, 0.5014, 0.5685], ["Si", 0.0008, 0.8347, 0.5678], ["Si", 0.0004, 0.3345, 0.5674], ["C", 0.1667, 0.5, 0.5535], ["C", 0.3333, 0.8333, 0.5535], ["C", 0.1667, 1.0, 0.5535], ["C", 0.3333, 0.3333, 0.5535], ["C", 0.5, 0.6667, 0.5535], ["C", 0.5, 0.1667, 0.5535], ["C", 0.6667, 0.5, 0.5535], ["C", 0.8333, 0.8333, 0.5535], ["C", 0.6667, 1.0, 0.5535], ["C", 0.8333, 0.3333, 0.5535], ["C", 0.0, 0.6667, 0.5535], ["C", 0.0, 0.1667, 0.5535], ["Si", 0.1667, 0.5, 0.5103], ["Si", 0.3333, 0.8333, 0.5103], ["Si", 0.1667, 1.0, 0.5103], ["Si", 0.3333, 0.3333, 0.5103], ["Si", 0.5, 0.6667, 0.5103], ["Si", 0.5, 0.1667, 0.5103], ["Si", 0.6667, 0.5, 0.5103], ["Si", 0.8333, 0.8333, 0.5103], ["Si", 0.6667, 1.0, 0.5103], ["Si", 0.8333, 0.3333, 0.5103], ["Si", 0.0, 0.6667, 0.5103], ["Si", 0.0, 0.1667, 0.5103], ["C", 0.1667, 0.6667, 0.4959], ["C", 0.3333, 0.0, 0.4959], ["C", 0.1667, 0.1667, 0.4959], ["C", 0.3333, 0.5, 0.4959], ["C", 0.5, 0.8333, 0.4959], ["C", 0.5, 0.3333, 0.4959], ["C", 0.6667, 0.6667, 0.4959], ["C", 0.8333, 0.0, 0.4959], ["C", 0.6667, 0.1667, 0.4959], ["C", 0.8333, 0.5, 0.4959], ["C", 0.0, 0.8333, 0.4959], ["C", 0.0, 0.3333, 0.4959], ["Si", 0.1667, 0.6667, 0.4528], ["Si", 0.3333, 0.0, 0.4528], ["Si", 0.1667, 0.1667, 0.4528], ["Si", 0.3333, 0.5, 0.4528], ["Si", 0.5, 0.8333, 0.4528], ["Si", 0.5, 0.3333, 0.4528], ["Si", 0.6667, 0.6667, 0.4528], ["Si", 0.8333, 0.0, 0.4528], ["Si", 0.6667, 0.1667, 0.4528], ["Si", 0.8333, 0.5, 0.4528], ["Si", 0.0, 0.8333, 0.4528], ["Si", 0.0, 0.3333, 0.4528], ["C", 1.0, 0.5, 0.4386], ["C", 0.1667, 0.8333, 0.4386], ["C", 0.0, 0.0, 0.4386], ["C", 0.1667, 0.3333, 0.4386], ["C", 0.3333, 0.6667, 0.4386], ["C", 0.3333, 0.1667, 0.4386], ["C", 0.5, 0.5, 0.4386], ["C", 0.6667, 0.8333, 0.4386], ["C", 0.5, 1.0, 0.4386], ["C", 0.6667, 0.3333, 0.4386], ["C", 0.8333, 0.6667, 0.4386], ["C", 0.8333, 0.1667, 0.4386], ["Si", 1.0, 0.5, 0.3954], ["Si", 0.1667, 0.8333, 0.3954], ["Si", 0.0, 0.0, 0.3954], ["Si", 0.1667, 0.3333, 0.3954], ["Si", 0.3333, 0.6667, 0.3954], ["Si", 0.3333, 0.1667, 0.3954], ["Si", 0.5, 0.5, 0.3954], ["Si", 0.6667, 0.8333, 0.3954], ["Si", 0.5, 1.0, 0.3954], ["Si", 0.6667, 0.3333, 0.3954], ["Si", 0.8333, 0.6667, 0.3954], ["Si", 0.8333, 0.1667, 0.3954], ["C", 0.1667, 0.6667, 0.381], ["C", 0.3333, 0.0, 0.381], ["C", 0.1667, 0.1667, 0.381], ["C", 0.3333, 0.5, 0.381], ["C", 0.5, 0.8333, 0.381], ["C", 0.5, 0.3333, 0.381], ["C", 0.6667, 0.6667, 0.381], ["C", 0.8333, 0.0, 0.381], ["C", 0.6667, 0.1667, 0.381], ["C", 0.8333, 0.5, 0.381], ["C", 0.0, 0.8333, 0.381], ["C", 0.0, 0.3333, 0.381], ["H", 0.1667, 0.6667, 0.3566], ["H", 0.3333, 0.0, 0.3566], ["H", 0.1667, 0.1667, 0.3566], ["H", 0.3333, 0.5, 0.3566], ["H", 0.5, 0.8333, 0.3566], ["H", 0.5, 0.3333, 0.3566], ["H", 0.6667, 0.6667, 0.3566], ["H", 0.8333, 0.0, 0.3566], ["H", 0.6667, 0.1667, 0.3566], ["H", 0.8333, 0.5, 0.3566], ["H", 0.0, 0.8333, 0.3566], ["H", 0.0, 0.3333, 0.3566], ["Si", 0.9945, 0.4937, 0.0009], ["Si", 0.1651, 0.8251, 0.9978], ["Si", 0.9993, 0.9977, 0.0004], ["Si", 0.1601, 0.3314, 1.0], ["Si", 0.3278, 0.6594, 0.9998], ["Si", 0.3291, 0.1746, 0.9971], ["Si", 0.5032, 0.4964, 0.0012], ["Si", 0.6684, 0.8284, 0.0008], ["Si", 0.499, 0.9965, 0.0002], ["Si", 0.6672, 0.3242, 0.999], ["Si", 0.833, 0.6616, 0.0003], ["Si", 0.8296, 0.1554, 0.0005], ["C", 0.1649, 0.6623, 0.0145], ["C", 0.3303, 0.0001, 0.0111], ["C", 0.163, 0.1657, 0.0142], ["C", 0.3325, 0.4952, 0.0135], ["C", 0.4975, 0.8276, 0.0131], ["C", 0.5009, 0.3286, 0.0133], ["C", 0.6666, 0.6631, 0.0154], ["C", 0.8322, 0.9937, 0.0153], ["C", 0.6656, 0.1605, 0.0148], ["C", 0.8288, 0.4943, 0.0145], ["C", 0.0014, 0.8302, 0.013], ["C", 0.9942, 0.3262, 0.0146], ["Si", 0.1666, 0.6665, 0.0573], ["Si", 0.3325, 0.0005, 0.0561], ["Si", 0.1661, 0.1669, 0.0572], ["Si", 0.3331, 0.4991, 0.0572], ["Si", 0.4996, 0.8323, 0.0571], ["Si", 0.5006, 0.3322, 0.057], ["Si", 0.6671, 0.6663, 0.0578], ["Si", 0.8336, 0.9993, 0.0579], ["Si", 0.667, 0.1662, 0.0576], ["Si", 0.832, 0.4987, 0.0574], ["Si", 0.0008, 0.8328, 0.0569], ["Si", 0.9988, 0.3314, 0.0575], ["C", 0.1667, 0.5, 0.0717], ["C", 0.3333, 0.8333, 0.0717], ["C", 0.1667, 1.0, 0.0717], ["C", 0.3333, 0.3333, 0.0717], ["C", 0.5, 0.6667, 0.0717], ["C", 0.5, 0.1667, 0.0717], ["C", 0.6667, 0.5, 0.0717], ["C", 0.8333, 0.8333, 0.0717], ["C", 0.6667, 1.0, 0.0717], ["C", 0.8333, 0.3333, 0.0717], ["C", 0.0, 0.6667, 0.0717], ["C", 0.0, 0.1667, 0.0717], ["Si", 0.1667, 0.5, 0.1149], ["Si", 0.3333, 0.8333, 0.1149], ["Si", 0.1667, 1.0, 0.1149], ["Si", 0.3333, 0.3333, 0.1149], ["Si", 0.5, 0.6667, 0.1149], ["Si", 0.5, 0.1667, 0.1149], ["Si", 0.6667, 0.5, 0.1149], ["Si", 0.8333, 0.8333, 0.1149], ["Si", 0.6667, 1.0, 0.1149], ["Si", 0.8333, 0.3333, 0.1149], ["Si", 0.0, 0.6667, 0.1149], ["Si", 0.0, 0.1667, 0.1149], ["C", 0.1667, 0.6667, 0.1293], ["C", 0.3333, 0.0, 0.1293], ["C", 0.1667, 0.1667, 0.1293], ["C", 0.3333, 0.5, 0.1293], ["C", 0.5, 0.8333, 0.1293], ["C", 0.5, 0.3333, 0.1293], ["C", 0.6667, 0.6667, 0.1293], ["C", 0.8333, 0.0, 0.1293], ["C", 0.6667, 0.1667, 0.1293], ["C", 0.8333, 0.5, 0.1293], ["C", 0.0, 0.8333, 0.1293], ["C", 0.0, 0.3333, 0.1293], ["Si", 0.1667, 0.6667, 0.1723], ["Si", 0.3333, 0.0, 0.1723], ["Si", 0.1667, 0.1667, 0.1723], ["Si", 0.3333, 0.5, 0.1723], ["Si", 0.5, 0.8333, 0.1723], ["Si", 0.5, 0.3333, 0.1723], ["Si", 0.6667, 0.6667, 0.1723], ["Si", 0.8333, 0.0, 0.1723], ["Si", 0.6667, 0.1667, 0.1723], ["Si", 0.8333, 0.5, 0.1723], ["Si", 0.0, 0.8333, 0.1723], ["Si", 0.0, 0.3333, 0.1723], ["C", 1.0, 0.5, 0.1866], ["C", 0.1667, 0.8333, 0.1866], ["C", 0.0, 0.0, 0.1866], ["C", 0.1667, 0.3333, 0.1866], ["C", 0.3333, 0.6667, 0.1866], ["C", 0.3333, 0.1667, 0.1866], ["C", 0.5, 0.5, 0.1866], ["C", 0.6667, 0.8333, 0.1866], ["C", 0.5, 1.0, 0.1866], ["C", 0.6667, 0.3333, 0.1866], ["C", 0.8333, 0.6667, 0.1866], ["C", 0.8333, 0.1667, 0.1866], ["Si", 1.0, 0.5, 0.2297], ["Si", 0.1667, 0.8333, 0.2297], ["Si", 0.0, 0.0, 0.2297], ["Si", 0.1667, 0.3333, 0.2297], ["Si", 0.3333, 0.6667, 0.2297], ["Si", 0.3333, 0.1667, 0.2297], ["Si", 0.5, 0.5, 0.2297], ["Si", 0.6667, 0.8333, 0.2297], ["Si", 0.5, 1.0, 0.2297], ["Si", 0.6667, 0.3333, 0.2297], ["Si", 0.8333, 0.6667, 0.2297], ["Si", 0.8333, 0.1667, 0.2297], ["C", 0.1667, 0.6667, 0.2441], ["C", 0.3333, 0.0, 0.2441], ["C", 0.1667, 0.1667, 0.2441], ["C", 0.3333, 0.5, 0.2441], ["C", 0.5, 0.8333, 0.2441], ["C", 0.5, 0.3333, 0.2441], ["C", 0.6667, 0.6667, 0.2441], ["C", 0.8333, 0.0, 0.2441], ["C", 0.6667, 0.1667, 0.2441], ["C", 0.8333, 0.5, 0.2441], ["C", 0.0, 0.8333, 0.2441], ["C", 0.0, 0.3333, 0.2441], ["H", 0.1667, 0.6667, 0.2685], ["H", 0.3333, 0.0, 0.2685], ["H", 0.1667, 0.1667, 0.2685], ["H", 0.3333, 0.5, 0.2685], ["H", 0.5, 0.8333, 0.2685], ["H", 0.5, 0.3333, 0.2685], ["H", 0.6667, 0.6667, 0.2685], ["H", 0.8333, 0.0, 0.2685], ["H", 0.6667, 0.1667, 0.2685], ["H", 0.8333, 0.5, 0.2685], ["H", 0.0, 0.8333, 0.2685], ["H", 0.0, 0.3333, 0.2685], ["O", 0.2091, 0.0148, 0.9228], ["O", 0.0522, 0.5607, 0.8104], ["O", 0.2627, 0.8185, 0.8136], ["O", 0.6862, 0.1749, 0.7111], ["O", 0.4748, 0.6348, 0.7606], ["O", 0.6689, 0.8412, 0.6634], ["Be", 0.4988, 0.4611, 0.833], ["Be", 0.985, 0.3634, 0.6748], ["Be", 0.182, 0.1544, 0.7894], ["O", 0.692, 0.8222, 0.9632], ["O", 0.4004, 0.475, 0.858], ["O", 0.203, 0.4179, 0.7353], ["O", 0.212, 0.6333, 0.7644], ["Be", 0.9727, 0.4154, 0.8272], ["O", 0.8185, 0.4808, 0.9183], ["Be", 0.2824, 0.4971, 0.9464], ["O", 0.1638, 0.8035, 0.9599], ["Be", 0.0453, 0.2686, 0.9343], ["O", 0.6696, 0.2916, 0.9613], ["Be", 0.414, 0.1548, 0.8018], ["O", 0.0417, 0.0303, 0.7664], ["O", 0.8106, 0.8839, 0.8098], ["Be", 0.5644, 0.0633, 0.8801], ["O", 0.3185, 0.023, 0.7094], ["O", 0.1077, 0.5969, 0.9174], ["Be", 0.7892, 0.5706, 0.7501], ["O", 0.5208, 0.007, 0.9631], ["O", 0.966, 0.4359, 0.863], ["Be", 0.0929, 0.1699, 0.6805], ["O", 0.3481, 0.6132, 0.8122], ["Be", 0.026, 0.337, 0.7351], ["O", 0.1822, 0.1798, 0.7104], ["O", 0.6384, 0.226, 0.8671], ["O", 0.9753, 0.7709, 0.9109], ["Be", 0.9515, 0.4731, 0.9323], ["O", 0.2702, 0.6362, 0.8675], ["Be", 0.6424, 0.7866, 0.6952], ["O", 0.5945, 0.6114, 0.8169], ["Be", 0.9542, 0.8622, 0.6802], ["O", 0.8091, 0.1205, 0.9627], ["Be", 0.1511, 0.88, 0.7161], ["O", 0.0315, 0.5213, 0.6604], ["Be", 0.8398, 0.6369, 0.9254], ["Be", 0.7845, 0.3451, 0.7105], ["Be", 0.7304, 0.7493, 0.8297], ["O", 0.8171, 0.6581, 0.9633], ["Be", 0.4763, 0.3139, 0.7524], ["O", 0.331, 0.1482, 0.6624], ["O", 0.5288, 0.5092, 0.9637], ["Be", 0.6723, 0.6617, 0.9533], ["Be", 0.0265, 0.5181, 0.7734], ["Be", 0.1495, 0.7202, 0.7471], ["O", 0.3624, 0.8226, 0.9163], ["Be", 0.2387, 0.7193, 0.9394], ["O", 0.0699, 0.996, 0.8706], ["O", 0.8003, 0.7617, 0.8626], ["O", 0.5059, 0.0307, 0.662], ["Be", 0.2492, 0.3045, 0.7365], ["O", 0.9611, 0.5981, 0.7528], ["Be", 0.4289, 0.5455, 0.8903], ["Be", 0.3052, 0.5629, 0.7516], ["Be", 0.6142, 0.2343, 0.8308], ["O", 0.5176, 0.4871, 0.6624], ["O", 0.6872, 0.6405, 0.9179], ["Be", 0.8437, 0.2516, 0.7872], ["O", 0.6202, 0.6414, 0.7103], ["O", 0.3148, 0.6802, 0.664], ["Be", 0.1951, 0.9039, 0.7926], ["O", 0.3399, 0.156, 0.8686], ["Be", 0.9876, 0.1786, 0.8332], ["Be", 0.0759, 0.717, 0.8223], ["Be", 0.6454, 0.3924, 0.7946], ["O", 0.635, 0.4448, 0.7638], ["Be", 0.0389, 0.0459, 0.7297], ["Be", 0.8318, 0.9717, 0.9487], ["Be", 0.6694, 0.3726, 0.9308], ["Ge", 0.8616, 0.2645, 0.8829], ["O", 0.986, 0.4868, 0.9654], ["O", 0.9187, 0.2595, 0.8187], ["Be", 0.2148, 0.0609, 0.8904], ["O", 0.1273, 0.7107, 0.71], ["O", 0.1136, 0.3091, 0.6636], ["Be", 0.9823, 0.0661, 0.8922], ["Ge", 0.6068, 0.479, 0.6952], ["Be", 0.4069, 0.9305, 0.8311], ["Be", 0.5992, 0.1398, 0.7828], ["Be", 0.6606, 0.1704, 0.674], ["Be", 0.3539, 0.0279, 0.7441], ["O", 0.3108, 0.2708, 0.7655], ["Be", 0.1936, 0.1026, 0.8417], ["O", 0.2017, 0.8498, 0.6608], ["O", 0.8283, 0.9509, 0.9115], ["O", 0.9528, 0.4021, 0.7092], ["O", 0.3127, 0.217, 0.9615], ["O", 0.5221, 0.3293, 0.8206], ["Be", 0.2454, 0.6673, 0.8001], ["O", 0.024, 0.8016, 0.8007], ["Be", 0.4107, 0.7874, 0.8845], ["O", 0.0166, 0.8999, 0.7128], ["O", 0.465, 0.3246, 0.7148], ["O", 0.4664, 0.9247, 0.8628], ["O", 0.7224, 0.3042, 0.8013], ["Be", 0.6291, 0.7017, 0.7441], ["Ge", 0.9124, 0.86, 0.7824], ["O", 0.7864, 0.7231, 0.7576], ["Be", 0.1804, 0.6899, 0.6755], ["O", 0.3103, 0.6432, 0.9619], ["Ge", 0.7107, 0.7818, 0.8945], ["Be", 0.4438, 0.3942, 0.9355], ["O", 0.0525, 0.7249, 0.8582], ["Ge", 0.7512, 0.0694, 0.7316], ["O", 0.8631, 0.7145, 0.6636], ["O", 0.527, 0.725, 0.8875], ["Ge", 0.1009, 0.6135, 0.8786], ["O", 0.8308, 0.2098, 0.6614], ["O", 0.5056, 0.0798, 0.815], ["O", 0.0896, 0.175, 0.9168], ["O", 0.009, 0.0157, 0.6629], ["Be", 0.3345, 0.5654, 0.8448], ["O", 0.5252, 0.3331, 0.9142], ["Be", 0.9783, 0.8161, 0.8759], ["Be", 0.6757, 0.1415, 0.9493], ["O", 0.9221, 0.1488, 0.8684], ["O", 0.9947, 0.0085, 0.9628], ["Be", 0.3462, 0.0032, 0.6736], ["O", 0.7146, 0.1023, 0.7696], ["O", 0.666, 0.8826, 0.7249], ["O", 0.7699, 0.4902, 0.7126], ["O", 0.3591, 0.469, 0.9201], ["O", 0.4709, 0.1532, 0.7647], ["Be", 0.9747, 0.5644, 0.7171], ["Be", 0.165, 0.1163, 0.9409], ["Be", 0.4831, 0.9546, 0.9305], ["O", 0.2508, 0.0618, 0.8075], ["O", 0.126, 0.1832, 0.823], ["O", 0.94, 0.1464, 0.725], ["O", 0.6229, 0.0828, 0.9132], ["Be", 0.1046, 0.8603, 0.9322], ["O", 0.1538, 0.3541, 0.9619], ["O", 0.9614, 0.3573, 0.7653], ["Be", 0.3296, 0.1816, 0.6983], ["Be", 0.4881, 0.2513, 0.8838], ["Be", 0.483, 0.6272, 0.7952], ["O", 0.6616, 0.3211, 0.6641], ["O", 0.2198, 0.888, 0.7563], ["O", 0.9374, 0.3164, 0.919]]}, "definitions": "The barrier for holes is the channel's valence edge less the insulator's, and that for electrons is the insulator's conduction edge less the channel's. By our own rule, the glass's valence edge passes over one filled level for every 20 anions, which in oxides usually puts it 0.2 to 0.7 eV under the highest, and with nitrogen can put it further. Its conduction edge passes over up to as many empty levels that are spread over fewer than ten atoms.", "run_times": ["r²SCAN and HSE06 on the channel's crystal (8 atoms): 8 s on 16 vCPUs (Intel Xeon).", "melt, quench and vibrations of the glass with PET-MAD, 6 runs (145 atoms): 3,187 to 4,800 s each on 4 vCPUs (AMD EPYC).", "r²SCAN relaxation of the glass in the DFT code, 6 runs (145 atoms): 124 to 585 s each on 16 vCPUs (AMD EPYC, Intel Xeon).", "levels of the glass in the DFT code, once with HSE06 and twice with dielectric-dependent PBE0, 6 runs (145 atoms): 192 to 377 s each on 16 vCPUs (AMD EPYC, Intel Xeon).", "melt and quench of the insulator on the channel with PET-MAD, 10 runs (314 atoms): 1,521 to 2,587 s each on 16 vCPUs (AMD EPYC).", "r²SCAN relaxation of the stack in the DFT code, 10 runs (410 atoms): 165 to 643 s each on 16 vCPUs (AMD EPYC, Intel Xeon)."]}